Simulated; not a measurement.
{"formula": "C8H6N2O5W", "space_group": "P-1", "property": "spin–orbit splittings at the band edges", "method": {"name": "r²SCAN with spin–orbit coupling", "program": "dft", "known_error": "In our tests on 11 semiconductors with no atom heavier than tellurium, r²SCAN's split-off energies were typically 5% under the measured ones (in Carrier and Wei, arXiv:cond-mat/0403409), while its gaps are usually too narrow, and its spin splittings have had only one test against measurement (Sakano et al., arXiv:1205.3005)."}, "notes": ["The bands, and so the gap, were made self-consistent with spin–orbit coupling, with no atom moved.", "The crystal has an inversion, which with time reversal keeps every level twofold, so no band's spins are split.", "Coordinates of k are in the reciprocal axes of the conventional cell.", "The remaining notes are on the crystal's structure and ground state.", "In a crystal of molecules, the gap in r²SCAN+rVV10 was typically 35 to 45% narrower than by G₀W₀ in our tests."], "structure": {"cell": {"a": 6.53, "b": 8.466, "c": 9.895, "alpha": 96.81, "beta": 105.18, "gamma": 99.29}, "sites": [["W", "2i", 0.133, 0.1785, 0.2912], ["C", "2i", 0.0286, 0.0835, 0.7631], ["C", "2i", 0.0569, 0.7825, 0.8952], ["C", "2i", 0.0905, 0.7476, 0.6185], ["C", "2i", 0.0801, 0.3674, 0.7827], ["C", "2i", 0.2984, 0.4075, 0.3299], ["C", "2i", 0.2883, 0.3221, 0.8696], ["C", "2i", 0.305, 0.1348, 0.4823], ["C", "2i", 0.3566, 0.1207, 0.1966], ["O", "2i", 0.1687, 0.7545, 0.997], ["O", "2i", 0.2137, 0.6959, 0.5708], ["O", "2i", 0.3972, 0.5381, 0.3456], ["O", "2i", 0.4013, 0.1098, 0.5902], ["O", "2i", 0.4868, 0.0967, 0.1417], ["N", "2i", 0.0555, 0.7926, 0.2837], ["N", "2i", 0.2226, 0.1457, 0.8551], ["H", "2i", 0.002, 0.4332, 0.8497], ["H", "2i", 0.1083, 0.4391, 0.7022], ["H", "2i", 0.2118, 0.8053, 0.3396], ["H", "2i", 0.3303, 0.0758, 0.8881], ["H", "2i", 0.3363, 0.379, 0.9812], ["H", "2i", 0.4239, 0.3525, 0.8258]], "relaxed_in": "r²SCAN+rVV10", "starting_structure": "a measured one from the Crystallography Open Database"}, "values": {"r²SCAN_gap_without_the_coupling_eV": 2.95, "r²SCAN_gap_with_the_coupling_eV": 2.88, "valence_top_at": "zone-boundary point k = (0, 0, 0.5)", "conduction_bottom_at": "zone-boundary point k = (0, 0, 0.5)", "valence_spin_splitting_meV": 0, "valence_spin_splitting_coefficient_α_eV_Å": 0, "conduction_spin_splitting_meV": 0, "conduction_spin_splitting_coefficient_α_eV_Å": 0}, "ground_state": {"method": "r²SCAN+rVV10", "program": "dft", "energy_above_hull_meV_per_atom": 375, "magnetic_order": "none"}, "notes_on_the_results": {"notes": ["Without the coupling, the valence edge at the zone-boundary point k = (0.5, 0, 0) has three levels within 185 meV. With it, the second pair of levels there lies 116 meV lower than the first, and the third 236 meV lower. The closest fit to one threefold level has a split-off energy of 133 meV. That doesn't count as a value, since without the coupling another level lies only 4.0 meV beyond them, and may be among those pairs.", "Without the coupling, the conduction edge isn't a threefold level that lies clear of the other bands, so it gets no split-off energy.", "The remaining notes are on the crystal's structure and ground state.", "Its volume ends 5% smaller than in the measured structure from which it began. The calculation leaves out thermal and zero-point expansion."]}, "run_times": {"this_property": ["r²SCAN single point, 2 runs (44 atoms): 16 s (20 k-points) and 28 s (84 k-points) on 16 vCPUs (Intel Xeon).", "r²SCAN single point with band energies, 2 runs (44 atoms, 20 k-points): 17 s (bands at 23 k-points) and 23 s (bands at 92 k-points) on 16 vCPUs (Intel Xeon).", "r²SCAN+SOC single point with band energies (44 atoms, 20 k-points, with a search for the band edges over many further k-points): 45 s on 16 vCPUs (Intel Xeon).", "Together these used 34 vCPU-minutes."]}}